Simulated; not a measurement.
{"formula": "Sr2PbS3", "space_group": "Immm", "property": "band gap", "method": {"name": "HSE06, without phonons or spin–orbit coupling, but for the values that name the coupling", "program": "dft", "known_error": "In our tests on 56 compounds of Tl, Pb or Bi, HSE06 without spin–orbit coupling missed the measured gap by 0.5 eV on average, and was usually too wide."}, "notes": ["The change that spin–orbit coupling makes to the gap is from HSE06 made self-consistent with it.", "In our tests on 16 gaps under 4 eV, HSE06 with the coupling was 0.2 eV narrower than measured on average, and it can be 1 eV narrower in an ionic crystal.", "Coordinates of k are in the reciprocal axes of the conventional cell."], "structure": {"cell": {"a": 4.239, "b": 5.985, "c": 12.743}, "sites": [["Sr", "4i", 0, 0, 0.3345], ["Pb", "2a", 0, 0, 0], ["S", "2d", 0.5, 0, 0.5], ["S", "4j", 0.5, 0, 0.168]], "relaxed_in": "r²SCAN+rVV10", "starting_structure": "a calculated one from the Open Quantum Materials Database"}, "values": {"band_gap_eV": 2.87, "gap_type": "indirect", "valence_top_at": "zone-boundary point k = (0, 0.5, 0.5)", "conduction_bottom_at": "zone-boundary point k = (0.5, 0.5, 0)", "least_direct_gap_eV": 2.94, "least_direct_gap_at": "zone-boundary point k = (0, 0.5, 0.5)", "band_gap_with_spin_orbit_eV": 2.33, "gap_type_with_spin_orbit": "direct, or nearly so", "least_direct_gap_with_spin_orbit_eV": 2.33}, "ground_state": {"method": "r²SCAN+rVV10", "program": "dft", "energy_above_hull_meV_per_atom": 9, "band_gap_eV": 2.54, "band_gap_with_spin_orbit_eV": 2.0, "magnetic_order": "none"}, "run_times": {"this_property": ["HSE06 single point with band energies, 2 runs (6 atoms): 11 s (32 k-points, bands at 1 k-point) and 13 s (72 k-points, bands at 4 k-points) on 16 vCPUs (Intel Xeon).", "HSE06+SOC single point with band energies (6 atoms, 32 k-points, bands at 1 k-point): 52 s on 16 vCPUs (Intel Xeon).", "Together these used 20 vCPU-minutes."]}}